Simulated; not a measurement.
{"formula": "In3AlAs4", "space_group": "P-43m", "property": "a dopant's or impurity's charge states, levels and formation energy", "of": {"defect": "Bi on In's site"}, "series": ["Guests on In's site in In3AlAs4 (P-43m)", "Bi on In's site in different crystals"], "results": {"r²SCAN+rVV10": {"method": {"name": "r²SCAN+rVV10 supercell at one k-point, searched from several starting structures in PBEsol, corrected for its size, and set against HSE06's band edges, with the energies of the states that are stable or nearly so from a larger supercell of 96 atoms at four k-points", "program": "VASP 6.6.1 for the supercells and the alignment of the band edges, and our DFT code for the host's permittivities, gap in HSE06 and competing phases, with our own scripts for the search, the relaxations and the size correction", "known_error": "As it's run here, against 16 measured levels of s and p elements on a site (12 in Si or Ge), this method was 0.09 eV off on average, or 7% of the gap (34% at worst), where guessing mid-gap is 31% off. That passed our mark. It gave no value for 2 more. The tests of the method as it's run here weren't blind: the calculation, and our rules for which values count, were refined after results on those cases had been seen, though nothing was fitted to them. Formation energies were checked only for 8 interstitial 3d metals in Si, and were 0.43 eV (16%) from measured ones on average, and mostly too low.", "formation_energies": "They are VASP's, all lowered by 0.01 eV, which is our DFT code's difference from it on single points at a charge of +1, each with its own elements. That is because VASP's PAW files here are lighter."}, "values": {"host_band_gap_in_HSE06_eV": 1.04, "stable_charges": [2, 1, 0], "transition_levels": [{"charges": "+2/+1", "above_valence_band_eV": 0.2, "below_conduction_band_eV": 0.84}, {"charges": "+1/0", "above_valence_band_eV": 0.68, "below_conduction_band_eV": 0.36}], "formation_energy_with_fermi_level_at_valence_band_top_eV": {"+2": 0.37, "+1": 0.57, "0": 1.24, "-1": 3.2}, "formation_energy_with_fermi_level_in_mid_gap_eV": 1.09, "growth_for_these_energies": {"favours_the_defect": "most", "chemical_potentials_from_elements_at_0_K_eV": {"Bi": 0.0, "In": -0.64}, "in_equilibrium_with": ["the phases into which the crystal would decompose, in its place", "solid BiAs (structure by analogy)", "solid InAs from the Materials Project"]}, "unpaired_electrons": {"+2": 0, "+1": 1, "0": 0}}, "bader_charges": {"method": "Bader's partition of r²SCAN+rVV10's density in our DFT code, on VASP's structures and spins, in units of e. They are usually much smaller than formal charges.", "by_the_cell's_charge": {"+2": {"guest": 0.63, "atom_that_it_replaces": 0.84, "nearest_neighbours": [{"element": "As", "count": 4, "mean_charge": -0.91, "in_the_perfect_crystal": -1.15}]}, "+1": {"guest": 0.67, "atom_that_it_replaces": 0.84, "nearest_neighbours": [{"element": "As", "count": 4, "mean_charge": -1.02, "in_the_perfect_crystal": -1.15}]}, "0": {"guest": 0.72, "atom_that_it_replaces": 0.84, "nearest_neighbours": [{"element": "As", "count": 4, "mean_charge": -1.13, "in_the_perfect_crystal": -1.15}]}}}, "second_code": {"method": "Our DFT code repeated the stable states in r²SCAN+rVV10 as single points on VASP's structures and spins, with its own PAW files and its own energies of the elements. It then searched each for a lower electronic state, with the spin free and the atoms held. The structures, the band edges, any change in a larger supercell and any hydrogen-like estimate are taken from the first calculation, so those aren't checked.", "levels_above_valence_band": {"(+2/+1)": {"VASP_eV": 0.2, "dft_eV": 0.21, "difference_as_percent_of_the_gap": 1.3}, "(+1/0)": {"VASP_eV": 0.68, "dft_eV": 0.69, "difference_as_percent_of_the_gap": 1.3}}, "formation_energy_from_the_elements_in_mid_gap": {"VASP_eV": 1.74, "dft_eV": 1.73, "difference_as_percent": -0.9}, "search_by_charge": {"+2": "It found no state more than 0.05 eV lower.", "+1": "It found no state more than 0.05 eV lower.", "0": "It found no state more than 0.05 eV lower."}}, "g0w0": {"method": "Our DFT code ran G₀W₀ from r²SCAN, without spin–orbit coupling, on the host's own cell, with a k-mesh of 3×3×3, and on the defect's closed shells, with the supercell's 48 sites and one k-point. A closed shell's quasiparticle gives the level with the atoms held, and our own code corrects that for the cell's size, taking its charge as a point. VASP's energy of the relaxation that follows is added where an electron leaves, and subtracted where one arrives. A level that takes several electrons at once is the mean of its steps. These levels weren't converged in the cell's size or checked against measurements, and a d or f level can depend strongly on the functional from which G₀W₀ starts.", "host's_gap_eV": 1.07, "levels": {"(+2/+1)": {"r²SCAN+rVV10's_level_as_percent_of_HSE06's_gap": 19, "G₀W₀'s_level_above_its_valence_band_eV": 0.33, "as_percent_of_its_gap": 30, "steps": [{"from_charge": 2, "to_charge": 1, "G₀W₀'s_level_with_the_atoms_held_eV": 0.49, "r²SCAN+rVV10's_relaxation_energy_eV": 0.15, "change_in_a_larger_supercell_eV": -0.02}]}, "(+1/0)": {"r²SCAN+rVV10's_level_as_percent_of_HSE06's_gap": 65, "G₀W₀'s_level_above_its_valence_band_eV": 0.72, "as_percent_of_its_gap": 67, "steps": [{"from_charge": 0, "to_charge": 1, "G₀W₀'s_level_with_the_atoms_held_eV": 0.63, "r²SCAN+rVV10's_relaxation_energy_eV": 0.09, "change_in_a_larger_supercell_eV": -0.01}]}}}}, "HSE06": {"method": {"name": "HSE06 supercell at one k-point, with the atoms relaxed from where r²SCAN+rVV10 left them after a search in PBEsol, and corrected for its size, with r²SCAN+rVV10's changes of energy in a larger supercell of 96 atoms at four k-points", "program": "Our DFT code, after the semilocal runs in VASP 6.6.1, with our own scripts for the search, the relaxations and the size correction", "known_error": "As it's run here, against 18 measured levels of s and p elements on a site (13 in Si or Ge), this method was 0.08 eV off on average, or 9% of the gap (36% at worst), and mostly too high, where guessing mid-gap is 32% off. That passed our mark. The tests of the method as it's run here weren't blind: the calculation, and our rules for which values count, were refined after results on those cases had been seen, though nothing was fitted to them."}, "values": {"host_band_gap_eV": 1.04, "stable_charges": [2, 1, 0], "transition_levels": [{"charges": "+2/+1", "above_valence_band_eV": 0.29, "below_conduction_band_eV": 0.74}, {"charges": "+1/0", "above_valence_band_eV": 0.73, "below_conduction_band_eV": 0.31}], "capture_of_a_carrier": {"check_of_the_relaxation_energy": {"method": "r²SCAN+rVV10 in VASP, on its own structures, corrected for each cell's size", "in_the_first_supercell_at_one_k_point_eV": 0.09, "in_96_atoms_with_four_k_points_eV": 0.11}, "charge_before": 0, "captures": "hole", "zero_phonon_line_eV": 0.73, "relaxation_energy_eV": 0.12, "mean_phonon_energy_meV": 27, "huang_rhys_factor": 4.5, "classical_barrier_to_nonradiative_capture_eV": 0.76, "emission_peak_if_radiative_eV": 0.61, "emission_width_at_300_K_eV": 0.2}}}, "DD-RSH-CAM": {"method": {"name": "DD-RSH-CAM supercell at one k-point, with the atoms relaxed from where r²SCAN+rVV10 left them after a search in PBEsol, and corrected for its size, with r²SCAN+rVV10's changes of energy in a larger supercell of 96 atoms at four k-points", "program": "Our DFT code, after the semilocal runs in VASP 6.6.1, with our own scripts for the search, the relaxations and the size correction", "known_error": "As it's run here, against 16 measured levels of s and p elements on a site (13 in Si or Ge), this method was 0.10 eV off on average, or 10% of the gap (42% at worst), and mostly too high, where guessing mid-gap is 31% off. That passed our mark. It gave no value for 2 more. The tests of the method as it's run here weren't blind: the calculation, and our rules for which values count, were refined after results on those cases had been seen, though nothing was fitted to them."}, "values": {"host_band_gap_eV": 1.15, "stable_charges": [2, 1, 0], "transition_levels": [{"charges": "+2/+1", "above_valence_band_eV": 0.36, "below_conduction_band_eV": 0.8}, {"charges": "+1/0", "above_valence_band_eV": 0.79, "below_conduction_band_eV": 0.36}], "capture_of_a_carrier": {"check_of_the_relaxation_energy": {"method": "r²SCAN+rVV10 in VASP, on its own structures, corrected for each cell's size", "in_the_first_supercell_at_one_k_point_eV": 0.09, "in_96_atoms_with_four_k_points_eV": 0.11}, "charge_before": 0, "captures": "hole", "zero_phonon_line_eV": 0.79, "relaxation_energy_eV": 0.11, "mean_phonon_energy_meV": null, "huang_rhys_factor": null, "classical_barrier_to_nonradiative_capture_eV": null, "emission_peak_if_radiative_eV": 0.68, "emission_width_at_300_K_eV": 0.18}}}}, "formation_energy_from_the_elements_in_mid_gap": {"about": "The guest comes from its element at 0 K, and any atom that it replaces returns to its own, so no compound limits their chemical potentials. The Fermi level is in the middle of HSE06's gap, and each method has its own lowest charge there. The elements have r²SCAN's structures and magnetic orders in each method, but for weak moments and moves worth under 0.05 eV, and any change that r²SCAN found in a larger supercell is added in each. Unless it's noted otherwise, the r²SCAN and rev-vdW-DF2 values are VASP's, shifted by our DFT code's difference from it on single points in r²SCAN. The HSE06 value comes from the same code and supercells as its levels, with no dispersion forces. The rev-vdW-DF2 value comes from single points in VASP on r²SCAN's structures and spins, at each charge within 0.5 eV of the lowest in r²SCAN. HSE06's and rev-vdW-DF2's formation energies haven't been checked against measurements.", "r²SCAN+rVV10": {"program": "VASP, shifted towards our DFT code", "charge": 1, "energy_eV": 1.73}, "HSE06": {"program": "our DFT code", "charge": 1, "energy_eV": 1.75, "by_charge_with_fermi_level_at_valence_band_top_eV": {"+2": 0.94, "+1": 1.24, "0": 1.96}}, "rev-vdW-DF2": {"program": "VASP, shifted towards our DFT code", "charge": 1, "energy_eV": 1.48}, "agreement": {"on_the_sign": "they agree", "spread_eV": 0.27, "spread_as_percent_of_the_mean_size": 16}}, "explaining_quantities": {"about": "These are for the first supercell, and the charges that came out stable, except those whose energy is only an estimate. Each functional relaxes from the last one's structure, and stops once it's predicted to gain under 8 meV more (16 in r²SCAN, after its first step), so distances may be a few hundredths of an Å off its own minimum, or still the last one's. One k-point can split bonds that should be equal, by as much as 6% for a soft centre in a narrow gap, and so a splitting of that size doesn't show a real distortion. A guest's move off its site may be false too. Orbitals are Kohn–Sham ones at the supercell's one k-point, which misses the band edges, and count from that functional's own valence-band top with no correction for the cell's charge, so they aren't transition levels. The nearest atoms needn't all be bonded.", "host_band_edges_on_r²SCAN+rVV10's_structure_with_the_mean_potentials_aligned": {"r²SCAN+rVV10": {"valence_band_top_eV": 0.0, "conduction_band_bottom_eV": 0.74}, "HSE06": {"valence_band_top_eV": -0.17, "conduction_band_bottom_eV": 0.87}}, "host_static_permittivity_in_r²SCAN_principal_values": [13.6, 13.6, 13.6], "r²SCAN+rVV10": {"moments_and_shares": "within VASP's atomic spheres", "nearest_atoms_of_the_replaced_atom_Å": {"As": [2.62, 2.62, 2.62, 2.63]}, "by_charge": {"+2": {"no_atom_moved_in_this_functional": true, "nearest_atoms_Å": {"As": [2.71, 2.71, 2.72, 2.72]}, "guest_off_its_site_Å": 0.0, "largest_move_of_a_host_atom_Å": 0.1, "the_cell's_moment_μB": 0, "highest_filled_orbital": {"eV": -0.57, "percent_on_the_guest": 0}, "lowest_empty_orbital": {"eV": 0.42, "percent_on_the_guest": 17}}, "+1": {"no_atom_moved_in_this_functional": true, "nearest_atoms_Å": {"As": [2.77, 2.77, 2.77, 2.77]}, "guest_off_its_site_Å": 0.01, "largest_move_of_a_host_atom_Å": 0.15, "the_cell's_moment_μB": 1, "moment_on_the_guest_μB": -0.01, "highest_filled_orbital": {"eV": 0.31, "percent_on_the_guest": 16}, "lowest_empty_orbital": {"eV": 0.69, "percent_on_the_guest": 16}}, "0": {"no_atom_moved_in_this_functional": true, "nearest_atoms_Å": {"As": [2.8, 2.81, 2.81, 2.81]}, "guest_off_its_site_Å": 0.02, "largest_move_of_a_host_atom_Å": 0.21, "the_cell's_moment_μB": 0, "highest_filled_orbital": {"eV": 0.58, "percent_on_the_guest": 15}, "lowest_empty_orbital": {"eV": 1.83, "percent_on_the_guest": 29}}}}, "HSE06": {"moments_and_shares": "Hirshfeld's and Voronoi's, in our DFT code", "nearest_atoms_of_the_replaced_atom_Å": {"As": [2.62, 2.62, 2.62, 2.63]}, "by_charge": {"+2": {"nearest_atoms_Å": {"As": [2.7, 2.7, 2.7, 2.71]}, "guest_off_its_site_Å": 0.0, "largest_move_of_a_host_atom_Å": 0.09, "the_cell's_moment_μB": 0, "highest_filled_orbital": {"eV": -0.62, "percent_on_the_guest": 0}, "lowest_empty_orbital": {"eV": 0.84, "percent_on_the_guest": 11}}, "+1": {"no_atom_moved_in_this_functional": true, "nearest_atoms_Å": {"As": [2.77, 2.77, 2.77, 2.77]}, "guest_off_its_site_Å": 0.01, "largest_move_of_a_host_atom_Å": 0.15, "the_cell's_moment_μB": 1, "moment_on_the_guest_μB": 0.04, "highest_filled_orbital": {"eV": 0.4, "percent_on_the_guest": 10}, "lowest_empty_orbital": {"eV": 1.04, "percent_on_the_guest": 10}}, "0": {"nearest_atoms_Å": {"As": [2.81, 2.82, 2.82, 2.82]}, "guest_off_its_site_Å": 0.02, "largest_move_of_a_host_atom_Å": 0.21, "the_cell's_moment_μB": 0, "highest_filled_orbital": {"eV": 0.64, "percent_on_the_guest": 9}, "lowest_empty_orbital": {"eV": 2.17, "percent_on_the_guest": 18}}}}, "DD-RSH-CAM": {"moments_and_shares": "Hirshfeld's and Voronoi's, in our DFT code", "nearest_atoms_of_the_replaced_atom_Å": {"As": [2.62, 2.62, 2.62, 2.63]}, "by_charge": {"+2": {"nearest_atoms_Å": {"As": [2.7, 2.7, 2.7, 2.7]}, "guest_off_its_site_Å": 0.0, "largest_move_of_a_host_atom_Å": 0.09, "the_cell's_moment_μB": 0, "highest_filled_orbital": {"eV": -0.61, "percent_on_the_guest": 0}, "lowest_empty_orbital": {"eV": 0.94, "percent_on_the_guest": 10}}, "+1": {"no_atom_moved_in_this_functional": true, "nearest_atoms_Å": {"As": [2.77, 2.77, 2.77, 2.77]}, "guest_off_its_site_Å": 0.01, "largest_move_of_a_host_atom_Å": 0.15, "the_cell's_moment_μB": 1, "moment_on_the_guest_μB": 0.05, "highest_filled_orbital": {"eV": 0.43, "percent_on_the_guest": 10}, "lowest_empty_orbital": {"eV": 1.14, "percent_on_the_guest": 10}}, "0": {"no_atom_moved_in_this_functional": true, "nearest_atoms_Å": {"As": [2.8, 2.81, 2.81, 2.81]}, "guest_off_its_site_Å": 0.02, "largest_move_of_a_host_atom_Å": 0.21, "the_cell's_moment_μB": 0, "highest_filled_orbital": {"eV": 0.67, "percent_on_the_guest": 9}, "lowest_empty_orbital": {"eV": 2.21, "percent_on_the_guest": 17}}}}}, "structure": {"host": {"relaxed_in": "r²SCAN+rVV10", "relaxed_by": "our DFT code", "cell": {"a": 5.973}, "sites": [["In", "3c", 0, 0.5, 0.5], ["Al", "1a", 0, 0, 0], ["As", "4e", 0.2392, 0.2392, 0.2392]], "starting_structure": "an ordered model of a disordered alloy, made by putting other elements into a structure from the Materials Project or the Crystallography Open Database and relaxing it with the learned potential PET-OMat"}, "defect_in_r²SCAN+rVV10": {"supercell_vectors_Å": [[-5.973, -5.973, 5.973], [-5.973, 5.973, 5.973], [-5.973, 0.0, -11.945]], "the_16_nearest_atoms_from_the_guest_by_charge_Å": {"+2": [["As", -1.51, 1.6, -1.59], ["As", 1.51, 1.6, 1.59], ["As", -1.51, -1.59, 1.6], ["As", 1.51, -1.6, -1.59], ["Al", -0.06, -2.98, -2.99], ["Al", 0.06, -2.99, 2.99], ["Al", 0.04, 3.01, -3.01], ["Al", -0.03, 3.01, 3.01], ["In", -3.02, -3.0, -0.07], ["In", 3.04, -3.0, 0.08], ["In", 3.02, 0.06, -3.02], ["In", -3.03, 3.02, 0.05], ["In", -3.04, -0.06, -3.02], ["In", 3.03, -0.06, 3.02], ["In", -3.03, 0.07, 3.03], ["In", 3.04, 3.02, -0.05]], "+1": [["As", -1.51, -1.64, 1.64], ["As", 1.51, -1.63, -1.64], ["As", -1.51, 1.64, -1.63], ["As", 1.52, 1.64, 1.63], ["Al", 0.04, -3.0, 3.01], ["Al", -0.04, -3.0, -3.01], ["In", -3.02, -3.0, -0.04], ["In", -3.01, 0.04, 3.01], ["In", 3.03, -3.0, 0.03], ["In", 3.02, 0.04, -3.01], ["Al", -0.02, 3.02, 3.01], ["Al", 0.02, 3.02, -3.02], ["In", 3.03, -0.02, 3.02], ["In", -3.02, -0.02, -3.02], ["In", -3.02, 3.03, 0.03], ["In", 3.03, 3.03, -0.03]], "0": [["As", 1.52, -1.67, -1.66], ["As", -1.5, 1.67, -1.69], ["As", 1.54, 1.67, 1.66], ["As", -1.5, -1.7, 1.67], ["In", -2.99, 0.0, 2.99], ["In", -2.99, 3.02, -0.01], ["In", -3.0, -3.01, -0.02], ["In", 3.03, 0.01, -3.0], ["In", -2.99, 0.0, -3.04], ["Al", 0.01, 3.02, 3.01], ["In", 3.03, 0.0, 3.01], ["In", 3.04, -3.01, 0.0], ["In", 3.04, 3.01, -0.02], ["Al", 0.01, -3.02, -3.04], ["Al", 0.04, -3.03, 3.03], ["Al", 0.02, 3.03, -3.04]]}}}, "notes": {"on all the methods": ["Charges from +2 to −4 were calculated, in a supercell of 48 atoms whose images lie 10.3 Å apart. There, at one mean-value k-point, away from Γ, VASP relaxed 50 defect structures with PBEsol, and then, with r²SCAN+rVV10, the best at each charge that the defect held. A relaxation stops, often at its first step in the second functional, once it is predicted to gain under 4 meV more in the first or 8 meV in the second (16 after its first step), and that gain is counted. One that runs out of steps may have up to 50 meV left. The size correction (after Kumagai and Oba) uses a static permittivity of 13.6. Of the structures in PBEsol, 20 began from random distortions, at charges of +2, +1 and 0. Where PBEsol left other forms near the best there, the lowest few were relaxed in r²SCAN+rVV10 too. Last, three in PBEsol began from the best structure of a nearby charge. That stage found no clearly lower state that is counted.", "Only the nearest neighbours are listed, so longer bonds may be left out.", "Every value leaves out spin–orbit coupling, which in r²SCAN+rVV10 narrows the host's gap by 0.10 eV (14%).", "The host was relaxed with its symmetry kept. On a coarser k-mesh that both codes took, VASP's gap with the supercell's PAW files differs from our DFT code's in HSE06 by −0.013 eV (−1.3%), and in DD-RSH-CAM by −0.074 eV (−6.4%). The conduction-band bottom is set by our DFT code's gap, so depths below it from VASP's cells would change by as much against VASP's own.", "DD-RSH-CAM's share of exact exchange comes from the electronic permittivity in r²SCAN, and wasn't made self-consistent. Fitted to the screening in the random-phase approximation on r²SCAN's bands, its inverse range is 1.17 Å⁻¹.", "The search can still miss a lower structure. In 91 settled defects of a random sample, twelve further random starting structures at each charge that they held lowered the least energy at some Fermi level by over 0.1 eV in 11, in r²SCAN's first supercell. The median of those falls was 0.4 eV (17% of the gap), and the largest 1.9 eV. Counting unstable charges too, 27 of 424 states fell by over 0.1 eV. This record's values include no such further random structures.", "To scale any error here, 0.1 eV is 9.6% of this crystal's gap in HSE06. The tests and other runs of ours that the methods' notes cite mostly used earlier builds of the programs."], "on r²SCAN+rVV10": ["Aligned by the mean electrostatic potential, HSE06's valence-band top lies 0.17 eV below r²SCAN+rVV10's, and its conduction-band bottom 0.13 eV above r²SCAN+rVV10's, whose gap is 0.74 eV with the supercell's settings. Unless it is said below, a deep level stays put while those edges move, so its depth changes by that edge's shift.", "With r²SCAN+rVV10, VASP also relaxed the states that are stable or nearly so in a larger supercell, of 96 atoms whose images lie 14.6 Å apart, and corrected them likewise. That changed their energies by −0.01 eV at +2, −0.03 eV at +1 and −0.04 eV at 0. In that cell they and the perfect crystal were last relaxed with four k-points in place of one, which by itself changed their energies by up to 0.04 eV. The results include those changes, while the structures and the relaxation that follows a capture are the first cell's. Any other charge takes the change of the nearest one that was repeated. Counting from the valence-band top, the first cell alone gave (+2/+1) at 0.22 eV; (+1/0) at 0.68 eV.", "At a charge of +2, it has 4 As at 2.71 Å, where In had 4 As at 2.63 Å. At a charge of +1, with one unpaired electron and 74% of the atoms' spin on four As, it has 4 As at 2.77 Å, where In had 4 As at 2.63 Å. At a charge of 0, it has 4 As at 2.81 Å, where In had 4 As at 2.63 Å.", "These energies put the crystal 8 meV per atom above its competing phases of other formulas, which is within the functional's error, so it is taken as level with them, which narrows the chemical potentials' range or fixes them.", "At a charge of 0 the defect can capture a hole from the valence-band top, which frees 0.68 eV. The atoms then move, by 1.9 amu^½ Å in mass-weighted distance, and give 0.09 eV to phonons, so the emission peaks at 0.58 eV. Of that relaxation, 0.03 eV is the correction for the cell's size, mostly for the ions' polarisation beyond it. The motion and its forces are only those within the cell. They relax too little within the cell for the phonons' energy to be told from noise, but by a classical estimate the band is 0.16 eV wide at half its height at 300 K. As it came, that energy is 28 meV, for a Huang–Rhys factor of 3.4, which is only for information. The two states' parabolas cross 0.90 eV up, which is the classical barrier to capture without light. Any error in HSE06's gap passes into these energies. With so little relaxation the barrier can't be told from noise either. In our tests of an earlier version of this method in GaN, emission peaks were 0.15 to 0.9 eV too low, or 4 to 26% of its gap.", "Spin–orbit coupling is left out, and could move a level in the 6p shell of Bi by half an eV or more, though hardly one in its 6s shell. That near the valence-band top, and at so high a charge, (+2/+1) may not lie in the gap at all, given the error of the correction for the cell's size.", "With the Fermi level at the valence-band top, the formation energy is 5.08 eV at a charge of −2, 7.33 eV at −3 and 9.51 eV at −4. By these runs those charges are never stable, and in a larger cell the defect may not keep them.", "The chemical potentials rest on energies at 0 K in r²SCAN+rVV10, by our DFT code, of the elements, the host and any competing phases, each relaxed within its symmetry and searched for lower magnetic states in small cells. Those phases were picked from lists of known and predicted crystals by earlier calculations and learned potentials' estimates, so one may have been missed. Unmeasured cells that seem to be only the host with a little of the guest weren't counted.", "The formation energy depends only on the difference between the two chemical potentials, and other pairs may give the same.", "The potentials depend on a compound of which our lists have no measured structure. If it isn't really so stable, the defect would usually cost less."], "on HSE06": ["Our DFT code then relaxed the perfect cell and seven of the defect's structures in HSE06, on the same lattice but without dispersion forces. The perfect cell's atoms hardly moved. The valence-band top and the gap of 1.04 eV are HSE06's by our DFT code for the crystal's own cell, whose atoms were relaxed likewise, but on a k-mesh and with its symmetry kept. That hardly changed the gap.", "At each structure's end our DFT code searched for a lower electronic state, with the net spin free. The atoms were held in that search, so it can miss a state that is lower only once they have moved. For the states that count it found none more than 0.03 eV lower.", "With r²SCAN+rVV10, VASP also relaxed the states that are stable or nearly so in a larger supercell, of 96 atoms whose images lie 14.6 Å apart, and corrected them likewise. That changed their energies by −0.01 eV at +2, −0.03 eV at +1 and −0.04 eV at 0. In that cell they and the perfect crystal were last relaxed with four k-points in place of one, which by itself changed their energies by up to 0.04 eV. HSE06 wasn't run in that cell, and its energies at those charges are given the same changes. Any other charge takes the change of the nearest one that was repeated.", "As the Fermi level rises through the gap, the defect's charge goes from +2 to +1, then 0. (+2/+1) lies 0.29 eV above the valence-band top and 0.74 eV below the conduction-band bottom. (+1/0) lies 0.73 eV above the valence-band top and 0.31 eV below the conduction-band bottom. No negative state was found to be stable in the gap.", "Counting from the valence-band top, the study from r²SCAN+rVV10's energies, in the same gap, has (+2/+1) at 0.20 eV; (+1/0) at 0.68 eV.", "At a charge of +2, it has 4 As at 2.70 Å, where In had 4 As at 2.63 Å. At a charge of +1, with one unpaired electron and 65% of the atoms' spin on four As, it has 4 As at 2.77 Å, where In had 4 As at 2.63 Å. At a charge of 0, it has 4 As at 2.82 Å, where In had 4 As at 2.63 Å.", "The defect's own relaxation in HSE06 gained 0.01 eV at +2, 0.00 eV at +1, 0.00 eV at 0, 0.01 eV at −1, 0.02 eV at −2, 0.02 eV at −3 and 0.02 eV at −4.", "At a charge of 0 the defect can capture a hole from the valence-band top, which frees 0.73 eV. The atoms then move, by 1.9 amu^½ Å in mass-weighted distance, and give 0.12 eV to phonons, so the emission peaks at 0.61 eV. Of that relaxation, 0.03 eV is the correction for the cell's size, mostly for the ions' polarisation beyond it. The motion and its forces are only those within the cell. By the forces that set off that motion, the phonons' mean energy is 27 meV, and so the Huang–Rhys factor is 4.5. That makes the band 0.14 eV wide at half its height in the cold, and 0.20 eV at 300 K. The two states' parabolas cross 0.76 eV up, which is the classical barrier to capture without light. Any error in HSE06's gap passes into these energies. Stiff modes rule the phonons' mean energy, so the Huang–Rhys factor is a lower bound. This hybrid's light, as it's calculated here, wasn't checked against measurement.", "Spin–orbit coupling is left out, and could move a level in the 6p shell of Bi by half an eV or more, though hardly one in its 6s shell. That near the valence-band top, and at so high a charge, (+2/+1) may not lie in the gap at all, given the error of the correction for the cell's size."], "on DD-RSH-CAM": ["Our DFT code then relaxed the perfect cell and seven of the defect's structures in DD-RSH-CAM, on the same lattice but without dispersion forces. The perfect cell's atoms hardly moved. The valence-band top and the gap of 1.15 eV are DD-RSH-CAM's by our DFT code for the crystal's own cell, whose atoms were relaxed likewise, but on a k-mesh and with its symmetry kept. That hardly changed the gap. DD-RSH-CAM's share of exact exchange falls from 100% at short range to 9% at long range, which is the inverse of the crystal's electronic permittivity, and is half way between at 0.4 Å.", "At each structure's end our DFT code searched for a lower electronic state, with the net spin free. The atoms were held in that search, so it can miss a state that is lower only once they have moved. For the states that count it found none more than 0.03 eV lower.", "With r²SCAN+rVV10, VASP also relaxed the states that are stable or nearly so in a larger supercell, of 96 atoms whose images lie 14.6 Å apart, and corrected them likewise. That changed their energies by −0.01 eV at +2, −0.03 eV at +1 and −0.04 eV at 0. In that cell they and the perfect crystal were last relaxed with four k-points in place of one, which by itself changed their energies by up to 0.04 eV. DD-RSH-CAM wasn't run in that cell, and its energies at those charges are given the same changes. Any other charge takes the change of the nearest one that was repeated.", "As the Fermi level rises through the gap, the defect's charge goes from +2 to +1, then 0. (+2/+1) lies 0.36 eV above the valence-band top and 0.80 eV below the conduction-band bottom. (+1/0) lies 0.79 eV above the valence-band top and 0.36 eV below the conduction-band bottom. No negative state was found to be stable in the gap.", "Counting from the valence-band top, the study from r²SCAN+rVV10's energies, in HSE06's gap of 1.0 eV, has (+2/+1) at 0.20 eV; (+1/0) at 0.68 eV. That puts (+2/+1) 0.84 eV and (+1/0) 0.36 eV below HSE06's conduction-band bottom.", "At a charge of +2, it has 4 As at 2.70 Å, where In had 4 As at 2.63 Å. At a charge of +1, with one unpaired electron and 64% of the atoms' spin on four As, it has 4 As at 2.77 Å, where In had 4 As at 2.63 Å. At a charge of 0, it has 4 As at 2.81 Å, where In had 4 As at 2.63 Å.", "The defect's own relaxation in DD-RSH-CAM gained 0.00 eV at +2, 0.00 eV at +1, 0.00 eV at 0, 0.01 eV at −1, 0.01 eV at −2, 0.02 eV at −3 and 0.01 eV at −4.", "At a charge of 0 the defect can capture a hole from the valence-band top, which frees 0.79 eV. The atoms then move, by 1.9 amu^½ Å in mass-weighted distance, and give 0.11 eV to phonons, so the emission peaks at 0.68 eV. Of that relaxation, 0.03 eV is the correction for the cell's size, mostly for the ions' polarisation beyond it. The motion and its forces are only those within the cell. They relax too little within the cell for the phonons' energy to be told from noise, but by a classical estimate the band is 0.18 eV wide at half its height at 300 K. As it came, that energy is 28 meV, for a Huang–Rhys factor of 4.1, which is only for information. The two states' parabolas cross 1.0 eV up, which is the classical barrier to capture without light. Any error in DD-RSH-CAM's gap passes into these energies. With so little relaxation the barrier can't be told from noise either. This hybrid's light, as it's calculated here, wasn't checked against measurement.", "Spin–orbit coupling is left out, and could move a level in the 6p shell of Bi by half an eV or more, though hardly one in its 6s shell."]}, "run_times": ["HSE06 single point, with a search for lower states, in our DFT code, 2 runs (48 atoms): 138 to 544 s each on 8 vCPUs (AMD EPYC, Intel Xeon).", "HSE06 relaxation, with a search for lower states, in our DFT code, 8 runs (48 atoms): 60 to 658 s each on 8 vCPUs (AMD EPYC, Intel Xeon).", "HSE06 band edges of the host in our DFT code (8 atoms): 7 s on 16 vCPUs (AMD EPYC).", "HSE06 relaxation of the host's own cell in our DFT code (8 atoms): 22 s on 8 vCPUs (Intel Xeon).", "HSE06 band edges of the host in our DFT code (8 atoms): 18 s on 8 vCPUs (AMD EPYC).", "DD-RSH-CAM single point, with a search for lower states, in our DFT code, 2 runs (48 atoms): 179 to 215 s each on 8 vCPUs (AMD EPYC).", "DD-RSH-CAM relaxation, with a search for lower states, in our DFT code, 8 runs (48 atoms): 82 to 1,642 s each on 8 vCPUs (AMD EPYC, Intel Xeon).", "DD-RSH-CAM band edges of the host in our DFT code (8 atoms): 8 s on 16 vCPUs (AMD EPYC).", "DD-RSH-CAM relaxation of the host's own cell in our DFT code (8 atoms): 57 s on 8 vCPUs (Intel Xeon).", "DD-RSH-CAM band edges of the host in our DFT code (8 atoms): 63 s on 8 vCPUs (Intel Xeon).", "HSE06 single point of a reference in our DFT code, 2 runs (1 to 2 atoms): 15 to 16 s each on 8 vCPUs (AMD EPYC).", "r²SCAN+rVV10 single point, with a search for lower states, in our DFT code, 4 runs (48 atoms): 31 to 103 s each on 8 vCPUs (AMD EPYC).", "r²SCAN+rVV10 single point of a reference in our DFT code, 2 runs (1 to 2 atoms): 3 to 4 s each on 8 vCPUs (AMD EPYC).", "G₀W₀ of the host in our DFT code (8 atoms): 101 s on 16 vCPUs (Intel Xeon).", "G₀W₀ of a doped supercell in our DFT code, 2 runs (48 atoms): 55 to 171 s each on 16 vCPUs (AMD EPYC, Intel Xeon)."]}